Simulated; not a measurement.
{"formula": "Na2Mn2As2O", "space_group": "I4/mmm", "property": "band gap", "method": {"name": "HSE06, without phonons or spin–orbit coupling", "program": "dft", "known_error": "In our tests HSE06 left no gap in two magnets that are measured to have one of about 1 eV or more."}, "notes": ["The calculation keeps the crystal's symmetry, so it could miss a gap that needs orbitals or charges to order, or atoms to pair.", "The remaining notes are on the crystal's structure and ground state.", "r²SCAN can give a metal moments that are too large, or that the real one lacks, and can choose the wrong order."], "caution": "The crystal's structure or ground state is in some doubt; see the notes after the results.", "structure": {"cell": {"a": 4.125, "c": 14.47}, "sites": [["Na", "4e", 0, 0, 0.1724], ["Mn", "4c", 0, 0.5, 0], ["As", "4e", 0, 0, 0.3847], ["O", "2a", 0, 0, 0]], "relaxed_in": "r²SCAN", "starting_structure": "a calculated one from the Alexandria database"}, "values": {"band_gap_eV": 0.0}, "ground_state": {"method": "r²SCAN", "program": "dft", "energy_above_hull_meV_per_atom": 102, "band_gap_eV": 0.0, "magnetic_order": "antiferromagnetic"}, "notes_on_the_results": {"notes": ["The remaining notes are on the crystal's structure and ground state.", "In its magnetic order, a distortion shifts atoms by up to 0.02 Å, which is averaged out in the structure that is given."]}, "run_times": {"this_property": ["HSE06 single point with band energies, 2 runs (28 atoms, 36 k-points, bands at 13 k-points, spin-polarised): 2.4 to 2.6 min each on 32 vCPUs (Intel Xeon).", "PBEsol+U single point, 2 runs (28 atoms, 9 k-points, spin-polarised): 16 to 18 s each on 4 vCPUs (Intel Xeon).", "PBEsol+U search for the lowest filling of the orbitals (28 atoms, 9 k-points, spin-polarised, light settings): 52 s on 4 vCPUs (Intel Xeon).", "Together these used 2.8 vCPU-hours."]}}